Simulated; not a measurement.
{"formula": "CaCuO(AsO4)", "space_group": "P2_12_12_1", "property": "electric field gradients and quadrupole couplings", "method": {"name": "r²SCAN", "program": "dft", "known_error": "In our tests on 74 crystals, 83 quadrupole couplings of various elements lay typically 10% from the measured ones, and within 25% four times in five, though small ones can be far off."}, "notes": ["The gradients are for atoms at rest. Vzz is the tensor's principal value of largest size. A coupling is the size of eQVzz/h, for the isotope's tabulated quadrupole moment Q (Stone, IAEA, INDC(NDS)-0833, 2021). A site's number counts its element's sites in the structure's order.", "The remaining notes are on the crystal's structure and ground state.", "In our tests on oxides and fluorides of Cu or Ag that is beyond divalent, the gap in r²SCAN was typically 45 to 65% narrower than HSE06's, which may itself be too wide."], "caution": "The crystal's structure or ground state is in some doubt; see the notes after the results.", "structure": {"cell": {"a": 5.605, "b": 7.595, "c": 9.421}, "sites": [["Ca", "4a", 0.0188, 0.2068, 0.1702], ["Cu", "4a", 0.2481, 0.7497, 1], ["As", "4a", 0.0182, 0.5564, 0.6949], ["O", "4a", 0.0018, 0.1394, 0.4171], ["O", "4a", -0.0022, 0.8538, 0.8973], ["O", "4a", 0.0802, 0.7128, 0.5753], ["O", "4a", 0.2524, 0.0692, 0.7314], ["O", "4a", 0.2456, 0.4606, 0.3022]], "relaxed_in": "r²SCAN", "starting_structure": "a calculated one from the Materials Project"}, "values": {"sites": {"Ca": {"Vzz_1e21_V_per_m2": -2.53, "asymmetry": 0.49, "isotope": "43Ca", "quadrupole_coupling_size_MHz": 2.5, "highest_NQR_line_MHz": 0.522}, "Cu": {"Vzz_1e21_V_per_m2": -18.9, "asymmetry": 0.22, "Vzz_axis": "at 88° to its shortest bond (to O)", "isotope": "63Cu", "quadrupole_coupling_size_MHz": 100, "highest_NQR_line_MHz": 50.7}, "As": {"Vzz_1e21_V_per_m2": 14.0, "asymmetry": 0.23, "isotope": "75As", "quadrupole_coupling_size_MHz": 105, "highest_NQR_line_MHz": 53.0}, "O1": {"Vzz_1e21_V_per_m2": -14.7, "asymmetry": 0.09, "isotope": "17O", "quadrupole_coupling_size_MHz": 9.07, "highest_NQR_line_MHz": 2.72}, "O2": {"Vzz_1e21_V_per_m2": -12.0, "asymmetry": 0.74, "isotope": "17O", "quadrupole_coupling_size_MHz": 7.44, "highest_NQR_line_MHz": 2.05}, "O3": {"Vzz_1e21_V_per_m2": 12.7, "asymmetry": 0.15, "isotope": "17O", "quadrupole_coupling_size_MHz": 7.86, "highest_NQR_line_MHz": 2.35}, "O4": {"Vzz_1e21_V_per_m2": 13.1, "asymmetry": 0.04, "isotope": "17O", "quadrupole_coupling_size_MHz": 8.11, "highest_NQR_line_MHz": 2.43}, "O5": {"Vzz_1e21_V_per_m2": 13.0, "asymmetry": 0.26, "isotope": "17O", "quadrupole_coupling_size_MHz": 8.05, "highest_NQR_line_MHz": 2.38}}}, "ground_state": {"method": "r²SCAN", "program": "dft", "energy_above_hull_meV_per_atom": 71, "magnetic_order": "none"}, "notes_on_the_results": {"notes": ["By Löwdin's projections, Cu's d orbitals hold 9.14 electrons, and dxy + dx²−y² − (dxz + dyz)/2 − dz² is −0.72, with z along the axis of Vzz. These counts move charge from anions to cations, so they compare only between sites with like neighbours, and to about 0.03 electron. A positive imbalance makes Vzz more positive, but uneven p orbitals, which aren't counted, often outweigh it.", "The remaining notes are on the crystal's structure and ground state.", "The crystal's relaxation moved far from the starting structure."]}, "run_times": {"this_property": ["r²SCAN single point with electric field gradients (32 atoms, 90 k-points): 14 s on 16 vCPUs (AMD EPYC).", "r²SCAN single point (32 atoms, 90 k-points): 30 s on 16 vCPUs (AMD EPYC).", "Together these used 12 vCPU-minutes."]}}